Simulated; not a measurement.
{"formula": "MoMnSi", "space_group": "P-62m", "property": "relaxed structure and formation energy", "method": {"name": "r²SCAN", "program": "dft", "known_error": "On magnetic metals in our tests, it missed measured formation enthalpies by 0.08 eV per atom and volumes by 2% on average. Its competing phases and elements may have used any of our builds. Put on one zero, their energies agreed within 0.13 meV per atom in nine of ten, but about one magnetic run in fifty ended in another state."}, "notes": ["A learned potential took the relaxation's first steps, and DFT finished it. No distortion of lower symmetry was looked for, except any that an order of spins or orbitals brings, so the crystal may be unstable against one.", "The hull is built from a list of measured and predicted phases of these elements, in the same method. Most of those were relaxed by a learned potential and then loosely by DFT, which in a few left the potential's cell as it was.", "In our tests the cohesive energies of 22 transition metals missed by 0.4 eV per atom on average, and a compound carries its elements' errors in proportion.", "The states at the Fermi level are averaged over about 0.1 eV.", "A label such as Si1 counts that element's sites, in the structure's order.", "The formation energy is relative to bcc Mo, antiferromagnetic δ-Mn (lower in r²SCAN than its usual form) and diamond Si.", "Our list of phases has no other structure of this formula, so none was compared.", "r²SCAN can give a metal moments that are too large, or that the real one lacks, and can choose the wrong order.", "r²SCAN's large moments on Mn made several metals' volumes over 5% too large in our tests."], "caution": "Some of these results are doubtful; see the notes after them.", "values": {"formation_energy_eV_per_atom": -0.379, "energy_above_hull_meV_per_atom": 0, "cohesive_energy_eV_per_atom": 4.89, "band_gap_eV": 0.0, "states_at_fermi_level_per_eV_per_atom": 0.33, "unenhanced_sommerfeld_coefficient_mJ_per_K2_per_mol_of_atoms": 0.77, "density_g_per_cm3": 7.33, "volume_Å3_per_atom": 13.51, "magnetic_order": "ferrimagnetic", "kind_of_order_is_decided_in_this_method": true, "net_moment_μB_per_formula_unit": 0.97, "dimensions_of_bonding": 3, "is_polar": false, "nearest_neighbours_Å": {"Mn–Si": 2.35, "Mo–Si": 2.59}, "neighbours": {"Mo": "5 Si (4 at 2.59 and 1 at 2.62 Å), 6 Mn (2 at 2.77 and 4 at 2.86 Å) and 6 Mo (4 at 3.36 and 2 at 3.42 Å)", "Mn": "4 Si (2 at 2.35 and 2 at 2.44 Å), 6 Mo (2 at 2.77 and 4 at 2.86 Å) and 2 Mn at 2.80 Å", "Si1": "6 Mn at 2.35 Å and 3 Mo at 2.62 Å", "Si2": "3 Mn at 2.44 Å and 6 Mo at 2.59 Å"}, "shortest_distances_of_other_pairs_Å": {"Si–Si": 3.42}, "lowest_mixture_of_other_formulas": [{"formula": "Mo4MnSi3", "space_group": "I4/mcm", "share_of_atoms": 0.667, "formation_energy_eV_per_atom": -0.41, "structure_is_by_analogy": true}, {"formula": "Mn3Si", "space_group": "I4/mmm", "share_of_atoms": 0.333, "formation_energy_eV_per_atom": -0.283, "structure_is_from": "our own calculations"}], "energy_above_that_mixture_meV_per_atom": -12}, "structure": {"cell": {"a": 6.405, "c": 3.423}, "sites": [["Mo", "3f", 0.4083, 0, 0], ["Mn", "3g", 0.7475, 0, 0.5], ["Si", "1a", 0, 0, 0], ["Si", "2d", "1/3", "2/3", 0.5]], "relaxed_in": "r²SCAN", "before_relaxation": {"source": "a calculated one from the Alexandria database", "space_group": "P-62m", "cell": {"a": 6.371, "c": 3.365}, "sites": [["Mo", "3f", 0.4064, 0, 0], ["Mn", "3g", 0.7479, 0, 0.5], ["Si", "1a", 0, 0, 0], ["Si", "2d", "1/3", "2/3", 0.5]]}}, "notes_on_the_results": {"notes": ["A non-collinear magnetic order, of which none was calculated, is likely to be lower.", "In its magnetic order, a distortion strains the crystal by up to 0.3% and shifts atoms by up to 0.02 Å, which is averaged out in the structure that is given."]}, "run_times": {"relaxation_and_ground_state": ["The learned potential PET-OMat, first guess at the structure, which DFT may not use (9 atoms): 9 s on 4 vCPUs (AMD EPYC).", "r²SCAN single point, 6 runs (spin-polarised): from 11 s (9 atoms, 112 k-points) to 32 s (9 atoms, 896 k-points) on 4 vCPUs (AMD EPYC), summing to 2.3 min.", "r²SCAN single point, 8 runs (spin-polarised): from 13 s (18 atoms, 180 k-points, light settings) to 31 s (18 atoms, 448 k-points) on 16 vCPUs (AMD EPYC), summing to 2.5 min.", "r²SCAN relaxation, 4 runs (spin-polarised): from 14 s (9 atoms, 396 k-points, 10 steps) to 30 s (18 atoms, 6×6×6 k-mesh, 6 steps) on 16 vCPUs (AMD EPYC), summing to 94 s.", "r²SCAN single point with band energies (9 atoms, 896 k-points, bands at 304 k-points, spin-polarised): 24 s on 16 vCPUs (AMD EPYC).", "Together these used 82 vCPU-minutes."]}}